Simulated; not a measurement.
{"what": "The least recoil energy that knocks Sn off a surface, as in sputtering and in the ion step of plasma atomic layer etching", "surface": "fluorinated rutile SnO₂(110), with 4.7 terminal F and 4.7 bridging F per nm²", "kick": "It's given to the Sn atom, along the outward normal.", "series": "Other records change the material, its ending, the modifier, its coverage, the kicked atoms or the angle.", "method": "Born–Oppenheimer molecular dynamics in plane-wave PAW DFT, with r²SCAN in VASP, a cutoff of 400 eV and no dipole correction. It has Γ alone, Gaussian smearing of 0.08 eV, whose free energy it follows, and the PAW files F, O and Sn_d.", "search": "The kicked atoms are given one common velocity, and the rest start still, at 0 K. Velocity Verlet moves them on VASP's forces, with no thermostat and a time step that keeps each move under about 0.1 Å. As bonds stretch, the electrons are solved again from spin-polarised starts, and a lower state is taken. A trial near the threshold then goes back to about where that state became the lower. The energy that it still gains is added to the outward motion of the kicked atoms and their ligands. A trial ends once the leading atom has turned back, or has come clear, with whatever it carries, by 2.5 Å more than the covalent radii's sum and at least 4 Å, or by 0.8 Å less once it's over the whole slab and pulled by under 0.2 eV/Å. One that does neither in 1.6 ps or 700 steps, or that nears the slab's next image, counts as not leaving. One that is clear counts as leaving if it has energy to spare. That is its kinetic energy along the normal, less the binding that remains and the numerical drift of the total energy, of which a hot molecule, or one with atoms that weren't kicked, is charged only its rise's share. The binding comes from the slab and the fragment calculated apart, each neutral and as it stands. Kicks are tried until one that takes it off and one that doesn't lie within 6%. That assumes that a stronger kick never does less, which can fail where the atom runs into others or can take them with it. Where that seemed likely, a weaker kick was tried too.", "limits": "This is one site and one direction, and counts only the first flight. What leaves is taken to be neutral, and the electrons stay in their lowest state that was found. Their total spin is free to change, which a real flight may be too quick for, and would then cost more. There are no vibrations, which would spread the threshold, and no spin–orbit coupling, which would lower it for a heavy open-shell atom. It isn't the ion energy at which sputtering begins, since an ion passes on only part of its energy, and that has to be turned outwards.", "check_against_measurements": "Three thresholds in r²SCAN were checked against electron-beam damage. A threshold's largest part is the energy to free an atom, which was checked by 24 elements' cohesive energies, without zero-point or spin–orbit terms. In r²SCAN those are a mean of 0.36 eV (6%) off, and the differences between elements 0.51 eV (25%), of which 94% have the right sign. The three thresholds meet the marks that were set beforehand, and those differences miss theirs, of 20%. Neither check has a surface of this sort, so it's unchecked.", "slab": "Sn₄₈F₂₄O₈₄, over 129 Å². The slab was cut from the bulk crystal, with 4 trilayers, of which the lowest 2 are held. Some of the top layer's O were each exchanged for two F, at places that were sought with the learned potential PET-MAD and ranked in r²SCAN+rVV10. Its back has the same ending, which is held too. Binding on this face changes with the number of layers. On the bare slab, split water is bound about 0.1 eV (6%) more weakly than with five or six. Its lattice is r²SCAN+rVV10's, from our DFT code. Its free atoms were relaxed in r²SCAN in VASP, to a largest force of 0.03 eV/Å.", "threshold_in_r²SCAN": {"eV": 20.2, "between_eV": [19.37, 20.44], "found": "where the spare energy vanishes, by interpolation", "the_Sn_leaves_just_above_it_as": "Sn", "ratio_to_the_frozen_removal_energy": 1.22}, "the_kicked_atoms": {"about": "In r²SCAN, before the kick. Bonds are judged by distance, up to 1.25 times the covalent radii's sum, but none is counted between a compound's cations, and only one for an H on a non-metal. Bader's charges scatter by about 0.1 e between like atoms.", "kicked_mass_Da": 118.7, "depth_of_the_Sn_under_the_highest_atom_Å": 2.12, "bonds_to_the_rest_Å": {"Sn–O": [2.02, 2.02, 2.04, 2.04], "Sn–F": [2.09, 2.09]}, "in_the_way": "Going straight, a kicked Sn would pass 1.60 Å from F 149. They're 2.09 Å apart at rest, and their covalent radii sum to 1.96. So it probably has to squeeze past, and the threshold may not be a measure of its bonds alone.", "Bader_charges_e": {"the_kicked_Sn": 2.62, "mean_of_the_atoms_that_hold_it": {"F": -0.72, "O": -1.28}}, "the_slab's_gap_on_these_k_points_eV": 2.16}, "frozen_removal_energy": {"about": "The energy to take the kicked atoms far away with every atom frozen, theirs and the slab's, as single points on the r²SCAN structure. The slab and the free atoms are each neutral, and each the lowest that a few starting spins led to. The other methods start from r²SCAN's electronic states, and only rVV10 has long-range dispersion. Nothing relaxes, so it's more than a desorption energy.", "eV": {"r²SCAN": 16.45, "r²SCAN+rVV10": 16.81, "PBEsol": 16.46, "RPBE": 14.18, "HSE06": 16.42}, "the_methods": "agree that it costs energy", "spread_eV": 2.64, "spread_%_of_r²SCAN's": 16.0, "moments_in_r²SCAN_μB": {"free Sn": 2, "the slab that is left": 4.0}}, "trials_in_r²SCAN": [{"kick_eV": 19.37, "outcome": "Sn comes clear, but would fall back", "after_fs": 175, "steps_calculated": 71, "highest_rise_Å": 5.56, "kinetic_energy_along_the_normal_eV": 2.3, "binding_that_remains_eV": 2.83, "spare_eV": -0.71, "gained_by_changes_of_spin_state_eV": 0.06, "drift_of_the_total_energy_%_of_the_kick": 0.9}, {"kick_eV": 20.44, "outcome": "Sn leaves", "after_fs": 161, "steps_calculated": 66, "highest_rise_Å": 5.56, "kinetic_energy_along_the_normal_eV": 3.07, "binding_that_remains_eV": 2.71, "spare_eV": 0.26, "gained_by_changes_of_spin_state_eV": 0.09, "drift_of_the_total_energy_%_of_the_kick": 0.5}, {"kick_eV": 21.56, "outcome": "Sn leaves", "after_fs": 152, "steps_calculated": 69, "highest_rise_Å": 5.71, "kinetic_energy_along_the_normal_eV": 4.34, "binding_that_remains_eV": 2.82, "spare_eV": 1.44, "gained_by_changes_of_spin_state_eV": 0.04, "drift_of_the_total_energy_%_of_the_kick": 0.4}, {"kick_eV": 23.34, "outcome": "Sn leaves", "after_fs": 141, "steps_calculated": 70, "highest_rise_Å": 5.81, "kinetic_energy_along_the_normal_eV": 5.91, "binding_that_remains_eV": 2.72, "spare_eV": 3.04, "gained_by_changes_of_spin_state_eV": 0.04, "drift_of_the_total_energy_%_of_the_kick": 0.7}], "the_slowest_flight_that_left": {"about": "In r²SCAN, after the kick of 20.44 eV. The rise, the kinetic energy and the pull are along the normal, for the centre of mass of the kicked atoms with any ligands that hung on them, less any that have broken away. Their moment is that within the PAW spheres, which hold only part of it.", "columns": ["fs", "rise_Å", "kinetic_energy_eV", "the_cell's_potential_energy_eV", "pull_back_eV_per_Å", "moment_μB"], "rows": [[9.26, 0.52, 18.0, 2.2, 8.73, 0.0], [19.89, 1.06, 13.28, 4.08, 7.33, 0.0], [30.03, 1.5, 10.75, 5.5, 4.08, 0.0], [43.31, 2.04, 9.53, 8.08, 1.35, 0.0], [57.19, 2.58, 9.11, 10.24, 0.69, 0.0], [69.02, 3.03, 8.46, 11.13, 2.25, 0.0], [84.16, 3.56, 6.85, 11.43, 3.48, 0.0], [98.34, 4.0, 5.27, 11.64, 3.5, 0.0], [119.34, 4.57, 3.9, 13.04, 1.68, 0.28], [137.34, 5.01, 3.4, 13.84, 0.86, 0.43], [161.34, 5.56, 3.07, 15.46, 0.51, 0.46]], "hardest_pull_eV_per_Å": 9.59, "at_a_rise_of_Å": 0.7, "as_Sn_comes_clear": {"angle_from_the_normal_deg": 0, "kinetic_energy_of_its_sideways_motion_eV": 0.0, "kinetic_energy_of_the_slab_eV": 2.02, "largest_move_of_an_atom_of_the_slab_Å": 0.47}}, "least_energy_of_a_particle_that_could_give_the_kick": {"about": "By the kinematics of one elastic head-on collision, from the r²SCAN threshold. They hold only for one direct hit from behind the atom, as by an electron that has crossed a thin foil, and aren't thresholds for a plasma's ions.", "an_ion_eV": {"He": 160.0, "Ne": 40.6, "Ar": 26.7, "Kr": 20.8, "Xe": 20.2}, "an_electron_keV": 662.0}, "tests_of_the_method": {"The frozen removal energy in r²SCAN on a shifted 2×2 mesh": {"eV": 16.47, "difference_eV": 0.02, "difference_%": 0.1}}, "structure": {"about": "In Å, with atoms counted from 0.", "cell": [[11.709, 0.0, 0.0], [4.018, 10.997, 0.0], [0.0, 0.0, 28.0]], "symbols": ["F", "F", "F", "F", "F", "F", "F", "F", "F", "F", "F", "F", "Sn", "Sn", "Sn", "Sn", "Sn", "Sn", "Sn", "Sn", "Sn", "Sn", "Sn", "Sn", "O", "O", "O", "O", "O", "O", "O", "O", "O", "O", "O", "O", "O", "O", "O", "O", "O", "O", "O", "O", "O", "O", "O", "O", "Sn", "Sn", "Sn", "Sn", "Sn", "Sn", "O", "O", "O", "O", "O", "O", "O", "O", "O", "O", "O", "O", "Sn", "Sn", "Sn", "Sn", "Sn", "Sn", "O", "O", "O", "O", "O", "O", "O", "O", "O", "O", "O", "O", "Sn", "Sn", "Sn", "Sn", "Sn", "Sn", "O", "O", "O", "O", "O", "O", "O", "O", "O", "O", "O", "O", "Sn", "Sn", "Sn", "Sn", "Sn", "Sn", "O", "O", "O", "O", "O", "O", "O", "O", "O", "O", "O", "O", "O", "O", "O", "O", "O", "O", "O", "O", "O", "O", "O", "O", "Sn", "Sn", "Sn", "Sn", "Sn", "Sn", "Sn", "Sn", "Sn", "Sn", "Sn", "Sn", "F", "F", "F", "F", "F", "F", "F", "F", "F", "F", "F", "F"], "positions": [[7.865, 5.499, 2.001], [5.241, 3.667, 2.001], [2.622, 1.834, 2.001], [13.108, 9.16, 2.001], [4.019, 10.996, 2.0], [10.487, 7.33, 2.001], [7.162, 0.92, 2.77], [9.783, 2.751, 2.77], [3.317, 6.419, 2.77], [12.404, 4.586, 2.769], [5.939, 8.251, 2.77], [8.559, 10.084, 2.769], [7.86, 5.502, 3.898], [11.705, 0.003, 3.896], [2.618, 1.837, 3.897], [13.102, 9.168, 3.897], [5.239, 3.67, 3.898], [10.481, 7.336, 3.897], [8.472, 1.837, 4.1], [4.627, 7.336, 4.1], [13.714, 5.503, 4.1], [7.248, 9.169, 4.099], [11.093, 3.67, 4.098], [5.851, 0.004, 4.1], [7.318, 3.487, 4.01], [9.939, 5.321, 4.011], [6.094, 10.82, 4.011], [3.473, 8.987, 4.01], [4.697, 1.655, 4.011], [12.56, 7.154, 4.012], [12.247, 2.019, 4.004], [9.626, 0.186, 4.003], [3.16, 3.853, 4.006], [11.023, 9.352, 4.005], [5.781, 5.686, 4.006], [8.402, 7.519, 4.005], [9.782, 2.755, 5.352], [5.937, 8.254, 5.352], [7.161, 0.921, 5.353], [12.402, 4.587, 5.352], [3.316, 6.42, 5.352], [8.558, 10.087, 5.352], [5.239, 3.671, 5.984], [7.86, 5.503, 5.984], [11.704, 0.006, 5.982], [2.617, 1.838, 5.983], [13.102, 9.17, 5.983], [10.481, 7.336, 5.983], [3.317, 6.42, 7.415], [9.783, 2.753, 7.415], [12.404, 4.586, 7.414], [5.938, 8.252, 7.415], [8.559, 10.085, 7.415], [7.162, 0.921, 7.416], [5.106, 1.07, 7.364], [12.969, 6.569, 7.362], [10.348, 4.736, 7.364], [3.882, 8.402, 7.363], [6.503, 10.235, 7.362], [7.727, 2.903, 7.363], [10.614, 9.936, 7.362], [2.751, 4.437, 7.364], [5.373, 6.27, 7.362], [9.217, 0.772, 7.363], [11.839, 2.604, 7.364], [7.994, 8.103, 7.363], [6.55, 4.586, 7.278], [1.308, 0.92, 7.277], [14.413, 10.085, 7.277], [9.171, 6.419, 7.278], [3.929, 2.753, 7.277], [11.792, 8.252, 7.277], [7.86, 5.504, 8.595], [13.102, 9.169, 8.594], [11.706, 0.004, 8.594], [2.618, 1.837, 8.595], [5.239, 3.67, 8.595], [10.482, 7.336, 8.595], [8.558, 10.086, 9.463], [9.782, 2.755, 9.463], [3.316, 6.421, 9.463], [12.403, 4.588, 9.463], [5.937, 8.253, 9.463], [7.161, 0.922, 9.463], [5.85, 0.005, 10.786], [13.714, 5.504, 10.786], [11.093, 3.671, 10.785], [4.626, 7.337, 10.786], [7.247, 9.17, 10.786], [8.472, 1.838, 10.786], [9.648, 0.155, 10.693], [12.27, 1.988, 10.693], [8.424, 7.487, 10.693], [5.803, 5.654, 10.693], [3.182, 3.821, 10.693], [11.046, 9.32, 10.693], [3.449, 9.02, 10.694], [9.915, 5.354, 10.694], [7.294, 3.522, 10.694], [6.07, 10.853, 10.694], [4.673, 1.689, 10.694], [12.537, 7.187, 10.694], [5.238, 3.671, 10.644], [10.48, 7.337, 10.644], [13.102, 9.17, 10.644], [11.704, 0.005, 10.644], [2.617, 1.838, 10.644], [7.859, 5.504, 10.644], [7.16, 0.923, 12.09], [8.557, 10.088, 12.09], [9.782, 2.756, 12.089], [3.315, 6.422, 12.09], [5.936, 8.255, 12.09], [12.402, 4.589, 12.089], [10.48, 7.339, 12.717], [5.238, 3.673, 12.717], [13.101, 9.172, 12.716], [2.617, 1.84, 12.716], [11.704, 0.008, 12.716], [7.859, 5.506, 12.717], [9.24, 0.741, 14.075], [11.862, 2.574, 14.075], [10.637, 9.905, 14.075], [2.774, 4.407, 14.076], [5.395, 6.24, 14.076], [8.016, 8.072, 14.076], [5.082, 1.106, 14.078], [12.945, 6.604, 14.077], [6.479, 10.27, 14.077], [3.858, 8.437, 14.077], [7.703, 2.939, 14.078], [10.324, 4.771, 14.078], [11.792, 8.254, 13.977], [3.928, 2.756, 13.978], [14.413, 10.087, 13.977], [6.549, 4.589, 13.978], [1.307, 0.923, 13.977], [9.17, 6.421, 13.978], [7.161, 0.923, 14.184], [8.559, 10.087, 14.184], [12.404, 4.588, 14.184], [3.316, 6.422, 14.184], [5.937, 8.255, 14.184], [9.783, 2.755, 14.184], [13.1, 9.175, 15.317], [5.237, 3.677, 15.318], [11.703, 0.011, 15.317], [2.615, 1.844, 15.318], [7.858, 5.509, 15.318], [10.479, 7.343, 15.318], [7.161, 0.927, 16.092], [8.557, 10.093, 16.092], [3.315, 6.428, 16.092], [5.936, 8.26, 16.093], [12.403, 4.594, 16.092], [9.783, 2.759, 16.092]], "held_atoms": [0, 1, 2, 3, 4, 5, 6, 7, 8, 9, 10, 11, 12, 13, 14, 15, 16, 17, 18, 19, 20, 21, 22, 23, 24, 25, 26, 27, 28, 29, 30, 31, 32, 33, 34, 35, 36, 37, 38, 39, 40, 41, 42, 43, 44, 45, 46, 47, 48, 49, 50, 51, 52, 53, 54, 55, 56, 57, 58, 59, 60, 61, 62, 63, 64, 65, 66, 67, 68, 69, 70, 71, 72, 73, 74, 75, 76, 77], "kicked_atoms": [132], "direction_of_the_kick": [0, 0, 1], "moves_of_over_0.2_Å_by_the_end_of_the_trial_at_20.44_eV": {"O 114": [-0.23, -0.28, -0.04], "O 116": [0.34, 0.12, -0.04], "O 120": [-0.03, 0.0, 0.26], "O 122": [0.07, -0.1, -0.45], "O 123": [-0.03, 0.05, 0.2], "O 125": [0.02, 0.03, 0.25], "O 126": [0.05, -0.06, 0.2], "O 127": [-0.05, 0.08, -0.41], "O 129": [0.01, -0.01, 0.24], "O 131": [0.0, -0.01, 0.23], "Sn 132": [0.0, 0.0, 5.56], "Sn 134": [-0.21, -0.13, 0.36], "Sn 137": [0.19, 0.15, 0.36], "F 144": [-0.32, -0.22, -0.14], "F 149": [0.31, 0.22, -0.14]}}, "run_times": ["r²SCAN relaxation in VASP (156 atoms): 1,683 s on 32 vCPUs (AMD EPYC).", "single point in VASP (r²SCAN), 8 runs (155 to 156 atoms): 203 to 3,099 s each on 32 vCPUs (AMD EPYC, Intel Xeon).", "single points of a free atom or molecule in VASP, in several spin states (r²SCAN) (1 atoms): 38 s on 16 vCPUs (AMD EPYC).", "a leg of a r²SCAN trajectory in VASP, 25 runs (156 atoms): 2,563 to 12,966 s each on 32 vCPUs (AMD EPYC, Intel Xeon).", "single points in VASP (r²SCAN, r²SCAN+rVV10, PBEsol, RPBE), 2 runs (155 to 156 atoms): 672 to 2,805 s each on 32 vCPUs (Intel Xeon).", "single points of a free atom or molecule in VASP, in several spin states (r²SCAN, r²SCAN+rVV10, PBEsol, RPBE) (1 atoms): 60 s on 16 vCPUs (AMD EPYC).", "r²SCAN single point in VASP, with Bader's charges by critic2 (156 atoms): 205 s on 32 vCPUs (Intel Xeon).", "single points in VASP (r²SCAN, HSE06), 2 runs (155 to 156 atoms): 2,732 to 3,698 s each on 32 vCPUs (AMD EPYC).", "single points of a free atom or molecule in VASP, in several spin states (r²SCAN, HSE06) (1 atoms): 67 s on 16 vCPUs (AMD EPYC)."]}